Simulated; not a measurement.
{"formula": "Mg5Ga4Ge", "space_group": "P4/mmm", "property": "orbital make-up of the electronic states", "method": {"name": "r²SCAN, with Löwdin's projections of the states", "program": "our DFT code", "known_error": "In our tests on 61 crystals, our DFT code and VASP agreed within 0.05 eV on a centre and 1 point on a share nine times in ten, but another choice of orbitals often changes a share by 10 to 60% of itself, and typically moves a centre by 0.1 eV, or by 0.3 for an early metal's d and 0.7 for a metal's p."}, "notes": ["Our DFT code projects the states on free atoms' orbitals, made orthogonal by Löwdin's method, and our own script averages over energy, so counts and shares are approximate.", "A shell's centre is the mean energy of the middle 80% of its filled states, over all its element's atoms, and its marks are the means around their 10% and 90% points. Its count includes its share of the bonds, so a formally empty shell has one too.", "Energies are from the Fermi level, and states are counted down to −17 eV. A shell may have gaps between its marks, so its centre is a mean and needn't be a level. Weight in a distant band can pull a mark far out, and the centre too.", "Densities of states are of both spins, and are converged to about 5%, except beside narrow peaks and in dips. Those at the Fermi level are averaged over about 0.1 eV, so beside a steep edge they take in its tail.", "The rest of the states lies in shells that aren't named, such as most elements' outer s, or in no orbital, as between the atoms. Most metals' empty p shells aren't projected on, so their neighbours' counts and shares take in part of that weight."], "values": {"filled_shells": {"Ga 4s": {"electrons_per_atom": 1.5, "centre_eV": -6.03, "lower_mark_eV": -9.1, "upper_mark_eV": -1.7}, "Ga 4p": {"electrons_per_atom": 2.8, "centre_eV": -3.08, "lower_mark_eV": -7.2, "upper_mark_eV": -0.6}, "Ge 4s": {"electrons_per_atom": 1.8, "centre_eV": -8.28, "lower_mark_eV": -11.1, "upper_mark_eV": -2.5}, "Ge 4p": {"electrons_per_atom": 3.4, "centre_eV": -3.26, "lower_mark_eV": -7.2, "upper_mark_eV": -0.8}}, "states_at_the_fermi_level_per_eV_per_atom": 0.32, "mean_states_per_eV_per_atom_in_ranges_from_the_fermi_level": {"−1.5 to 0 eV": 0.34, "−0.3 to 0 eV": 0.32, "0 to 0.3 eV": 0.34, "0 to 1.5 eV": 0.35}, "shares_at_the_fermi_level_percent": {"Ga 4p": 50, "Ge 4p": 14, "Ga 4s": 11, "Ge 4s": 2, "the rest": 23}, "states_at_the_fermi_level_per_eV_per_atom_of_its_element": {"Ga 4s": 0.088, "Ga 4p": 0.39, "Ge 4s": 0.06, "Ge 4p": 0.45}}, "structure": {"cell": {"a": 3.056, "c": 19.834}, "sites": [["Mg", "1a", 0, 0, 0], ["Mg", "2g", 0, 0, 0.2006], ["Mg", "2g", 0, 0, 0.4007], ["Ga", "2h", 0.5, 0.5, 0.1002], ["Ga", "2h", 0.5, 0.5, 0.3007], ["Ge", "1d", 0.5, 0.5, 0.5]], "relaxed_in": "r²SCAN", "starting_structure": "a calculated one from the Alexandria database"}, "ground_state": {"method": "r²SCAN", "program": "our DFT code", "energy_above_hull_meV_per_atom": 111, "magnetic_order": "none"}, "repeats": [{"of": "the analysis of the shells", "report": ["Our own script projected VASP's r²SCAN states of our DFT code's structure on free atoms' orbitals, made orthogonal by Löwdin's method, so counts and shares are approximate.", "Filled states per atom, of the shells that this analysis covers, with their centre, and in brackets their mean energies around the 10% and the 90% mark: Ga 4s, 1.5 electrons at −6.02 eV (−9.05 to −1.65); Ga 4p, 2.8 electrons at −3.08 eV (−7.23 to −0.63); Ge 4s, 1.8 electrons at −8.26 eV (−11.07 to −2.49); Ge 4p, 3.4 electrons at −3.29 eV (−7.27 to −0.76).", "Energies are from the Fermi level, and states are counted down to −17 eV. A shell may have gaps between its marks, and a little weight in a distant band can pull either one far out."]}, {"of": "the analysis of the Fermi level", "report": ["Our own script projected VASP's r²SCAN states of our DFT code's structure on free atoms' orbitals, made orthogonal by Löwdin's method, so counts and shares are approximate.", "States at the Fermi level, per eV and per atom of each element: Ga 4s 0.089, Ga 4p 0.398, Ge 4s 0.061 and Ge 4p 0.453. So the states there are 11% Ga 4s, 50% Ga 4p, 2% Ge 4s, 14% Ge 4p and 22% in other orbitals.", "All the states, of both spins, per eV and atom: 0.317 at the Fermi level. Below it they average 0.317 over 0.3 eV and 0.336 over 1.5 eV, and above it 0.341 and 0.345.", "Within 1.5 eV of the Fermi level, and averaged over about 0.1 eV, that density is highest (0.37) at the upper end of that range. It is lowest (0.32) at +0.95 eV."]}], "notes_on_the_results": {"notes": ["Within 1.5 eV of the Fermi level the density of states, per eV and atom and averaged over about 0.1 eV, is highest (0.37) at the upper end of that range. Within 1.5 eV of the Fermi level it is lowest (0.32) at the Fermi level."]}, "run_times": {"this_property": ["Our DFT code, r²SCAN single point with density of states (10 atoms, 432 k-points, 1,764-point k-mesh for the density of states): 20 s on 16 vCPUs (AMD EPYC)."]}}